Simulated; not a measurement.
{"property": "XPS core-level shifts at a defect", "host": "bixbyite In₂O₃", "formula": "In2O3", "space_group": "Ia-3", "defect": "Ga on a site of In next to N on a site of O", "symbol": "Ga_In–N_O(-1)", "charge": -1, "series": ["Core-level shifts of Ga in bixbyite In₂O₃", "Core-level shifts of N in bixbyite In₂O₃", "Core-level shifts of the host's atoms around a guest on a site of In next to N on a site of O in bixbyite In₂O₃"], "method": "Every value is calculated by DFT, and not measured, in the plane-wave PAW program VASP 6.6.1. The cell has 160 sites, on a lattice from r²SCAN in our DFT code, with one mean-value k-point, a cutoff of 410 eV, a finer grid for the density than usual and the PAW files Ga_d_GW, In_d, N and O. The start is the lowest state of this charge in an earlier search of many sites, shapes and spins, in r²SCAN and HSE06. Its relaxation is in the meta-GGA r²SCAN, as a closed shell. That state's bonds, charges and core levels are used to choose at most three atoms, within 5.5 Å of the defect. On that structure, r²SCAN, the screened hybrid HSE06 and the GGA PBEsol give each one's binding energy as the difference of two total energies (ΔSCF), without and with a whole core hole. Its electron leaves the cell, the valence electrons relax, and the atoms and the other core electrons are held. The hole has no spin, and there is no spin–orbit coupling. Such an energy holds a constant of the PAW file, so only its shift is given, from a reference in the same supercell. Our own code aligns each cell with the perfect one by its far atoms' core levels, and takes out the potential of a charged defect's images, as Kumagai and Oba's point charges (Phys. Rev. B 89, 195205) in the crystal's calculated static permittivity. Bader charges are from critic2, with the smooth valence density summed in the whole density's basins, so they can differ from all-electron ones. The warm-ups start from neutral atoms' density, which in a charged cell draws a harmless warning from VASP's mixer (BRMIX).", "definitions": "A positive shift is to a higher binding energy. It's that between two peaks of one sample, with one Fermi level, in the limit of few defects. A defect that moves the Fermi level also moves all the peaks together, which isn't counted. A charged defect's own potential is counted, with no screening by free carriers or by a nearby defect of the other sign. The initial-state part is from the Kohn–Sham core level in the ground state, and the screening part is the rest, which is negative where the electrons screen the hole better than at the reference. The final state is the one that an SCF with a closed shell reached, and there are no satellites, widths or intensities. Few atoms lie beside a dilute defect, so a shift doesn't show that its peak could be seen. A small v is a vacancy.", "lab_check": "This method missed its lab check, whose mark was a mean miss of 25%. On 36 shifts of a host's atom with one or two known bonds changed, r²SCAN's mean miss was 0.63 eV, or 56% of the measured shifts' mean size (59% in HSE06 and 52% in PBEsol). Of the 34 that were measured at 0.3 eV or more, it gave 33 the right sign and 1 almost no shift, but it gave the smaller shift of Si–H in silicon the wrong sign. All are lines of O, C, Si, Ge or As, so no metal's line was checked, and none was measured at a lone defect in a bulk crystal. They are of the same bond at a surface, at an interface or in a film, where its strain, screening and charge differ. Our shift was too large in 13 of the 14 where our defect was charged (mostly O–H), and too small in 15 of the 22 where it was neutral. On 6 shifts between two forms of a guest, mostly in heavily doped or implanted samples, r²SCAN's mean miss was 2.55 eV (89%), with every sign right. Most of that miss is from two shifts in SiO₂ between forms of opposite charge, which it made about 2.5 times too large.", "known_error": "In our tests in r²SCAN, a cell about twice as large moved 35 shifts at 16 charged defects by a mean 0.02 eV (1.5% of their mean size) and at most 0.08, and 12 shifts at 6 neutral ones by a mean 0.04 eV (6%) and at most 0.15, at a deep defect in silicon. A cutoff of 600 eV with harder PAW files for the light elements moved 20 shifts by a mean 0.01 eV (0.7%). Like atoms' core levels in the perfect cells differ by up to 0.04 eV, and mostly by under 0.01, so a shift of under 0.1 eV means little. Searching 61 defects again, with three times the random moves, found a lower state at 7 of their 183 stable charges (4%).", "lines": [{"line": "Ga 2p", "atom": "Ga1", "which": "the defect's own Ga", "neighbours_in_r²SCAN": "1 N at 1.98 Å and 5 O at 2.09 to 2.11 Å", "Bader_charge_in_r²SCAN_e": 1.89, "against": "the line of Ga_In(0) in the same crystal", "shift_eV": {"r²SCAN": -0.68, "HSE06": -0.71, "PBEsol": -0.63}, "agreement_between_methods": "The three methods agree on the sign. They span 0.08 eV, or 12% of their mean size.", "parts_in_r²SCAN_eV": {"initial_state": -0.55, "screening": -0.13}, "alignment_and_images_included_in_r²SCAN_eV": -0.28, "reference_sites_in_r²SCAN": [{"neighbours": "6 O at 2.05 Å", "Bader_charge_e": 1.96}]}, {"line": "N 1s", "atom": "N2", "which": "the defect's own N", "neighbours_in_r²SCAN": "1 Ga at 1.98 Å and 3 In at 2.11 to 2.17 Å", "Bader_charge_in_r²SCAN_e": -1.51, "against": "the line of N_O(-1) in the same crystal", "shift_eV": {"r²SCAN": 0.01, "HSE06": 0.01, "PBEsol": 0.01}, "agreement_between_methods": "The three methods agree that it's within 0.1 eV of zero. They span 0.00 eV.", "parts_in_r²SCAN_eV": {"initial_state": -0.01, "screening": 0.02}, "alignment_and_images_included_in_r²SCAN_eV": -0.07, "reference_sites_in_r²SCAN": [{"neighbours": "4 In at 2.09 to 2.16 Å", "Bader_charge_e": -1.51}]}, {"line": "In 3d", "atom": "In9", "which": "the In whose bonds the defect changes most, or one of several such, which is on or near a site of its own, 2.2 Å from the nearest part of the defect", "neighbours_in_r²SCAN": "1 N at 2.16 Å and 5 O at 2.16 to 2.29 Å", "Bader_charge_in_r²SCAN_e": 1.86, "against": "the line of In on the same kind of site in the perfect crystal", "shift_eV": {"r²SCAN": -0.7, "HSE06": -0.72, "PBEsol": -0.64}, "shift_from_the_mean_line_of_all_its_sites_eV": {"r²SCAN": -0.68, "HSE06": -0.71, "PBEsol": -0.63}, "agreement_between_methods": "The three methods agree on the sign. They span 0.08 eV, or 12% of their mean size.", "parts_in_r²SCAN_eV": {"initial_state": -0.58, "screening": -0.12}, "alignment_and_images_included_in_r²SCAN_eV": -0.34, "reference_sites_in_r²SCAN": [{"share": 0.25, "neighbours": "6 O at 2.18 Å", "Bader_charge_e": 1.94, "shift_from_the_mean_eV": -0.04}, {"is_this_atom's": true, "share": 0.75, "neighbours": "6 O at 2.13 to 2.23 Å", "Bader_charge_e": 1.94, "shift_from_the_mean_eV": 0.01}]}], "structure_in_r²SCAN": {"shape": "One Ga lies on a 6-fold site of In, with 1 N at 1.98 Å and 5 O at 2.09 to 2.11 Å. One N lies on a 4-fold site of O, with 1 Ga at 1.98 Å and 3 In at 2.11 to 2.17 Å. Those two atoms are 1.98 Å apart. The site of In that holds Ga is of kind 1 of 2, which has 6 O at 2.18 Å in the perfect crystal.", "largest_force_eV_per_Å": 0.02, "nearest_and_most_shifted_atoms": {"columns": "atom, x, y and z (Å from the defect's middle), Bader charge (e), and initial-state shift (eV; Ga 2p, In 3d, N 1s and O 1s) from its own site in the perfect crystal, or for one of the defect's own atoms from its reference", "rows": ["Ga1 -0.634 -0.621 0.435 +1.89 -0.55", "N2 0.634 0.622 -0.435 -1.51 -0.01", "O3 -1.584 0.677 1.761 -1.29 -0.44", "O4 0.618 -1.568 1.816 -1.29 -0.44", "O5 -2.048 0.181 -0.886 -1.29 -0.62", "O6 0.184 -2.093 -0.824 -1.30 -0.63", "O7 -2.012 -1.957 1.313 -1.29 -0.40", "In8 1.805 2.146 0.443 +1.85 -0.55", "In9 1.461 -0.607 -2.008 +1.86 -0.58", "In10 -0.677 1.816 -1.689 +1.86 -0.57", "O11 0.649 3.504 -0.970 -1.30 -0.58", "O12 0.258 0.778 -3.347 -1.30 -0.56", "O13 3.022 0.659 1.449 -1.29 -0.43", "In14 1.813 -2.839 0.420 +1.93 -0.35", "In15 -3.194 1.477 0.459 +1.93 -0.33", "O16 0.262 3.019 1.818 -1.29 -0.41"]}, "references": {"Ga_In(0)": "One Ga lies on a 6-fold site of In, with 6 O at 2.05 Å. The site of In that holds Ga is of kind 1 of 2, which has 6 O at 2.18 Å in the perfect crystal.", "N_O(-1)": "One N lies on a 4-fold site of O, with 4 In at 2.09 to 2.16 Å."}, "primitive_cell_Å": ["5.0785 5.0785 5.0785", "5.0785 -5.0785 -5.0785", "-5.0785 5.0785 -5.0785"], "supercell_matrix": [[-1, 1, 0], [-1, -1, -2], [-1, -2, -1]], "nearest_image_Å": 14.4}, "run_times": ["r²SCAN relaxation in VASP, with core levels and a triplet's single point, 3 runs (160 atoms): 896 to 1,746 s each on 16 vCPUs (AMD EPYC).", "r²SCAN relaxation of the perfect cell in VASP, with core levels (160 atoms): 517 s on 16 vCPUs (AMD EPYC).", "r²SCAN single point in VASP, and its Bader charges in critic2, 4 runs (160 atoms): 512 to 1,088 s each on 16 vCPUs (AMD EPYC, Intel Xeon).", "r²SCAN single points without a core hole and with each, in VASP, from a semilocal warm-up, 5 runs (160 atoms): 1,145 to 2,372 s each on 16 vCPUs (AMD EPYC, Intel Xeon).", "HSE06 single point without a core hole, in VASP, from a semilocal warm-up, 4 runs (160 atoms): 2,086 to 2,766 s each on 16 vCPUs (AMD EPYC, Intel Xeon).", "HSE06 single point with a core hole, in VASP, from a semilocal warm-up, 8 runs (160 atoms): 1,771 to 2,971 s each on 16 vCPUs (AMD EPYC, Intel Xeon).", "PBEsol single points without a core hole and with each, in VASP, from a semilocal warm-up, 5 runs (160 atoms): 456 to 1,648 s each on 16 vCPUs (AMD EPYC, Intel Xeon).", "PBEsol single point without a core hole, in VASP, from a semilocal warm-up (160 atoms): 293 s on 16 vCPUs (Intel Xeon)."]}